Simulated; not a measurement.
{"formula": "Sr2TbAlSe5", "space_group": "Cmc2_1", "property": "point defect", "of": {"defect": "F on Se's site", "site": ["Se", "4a", 0, 0.4975, 0.9148]}, "method": {"name": "HSE06 supercell at one k-point, with the atoms held where r²SCAN+rVV10 left them after a search in PBEsol, and corrected for its size", "program": "VASP 6.6.1, with our DFT code for the band gap and the permittivities, and pydefect 0.10.1 for the correction"}, "notes": ["Charges from +1 to −1 were calculated, in a supercell of 54 atoms whose images lie 11.0 Å apart. There, at one mean-value k-point, away from Γ, VASP relaxed twelve defect structures with PBEsol, and then, with r²SCAN+rVV10, the best at each charge that the defect held. A relaxation stops, often at its first step in the second functional, once it is predicted to gain under 4 meV more in the first or 8 meV in the second, and that gain is counted. One that runs out of steps may have up to 50 meV left. The size correction (after Kumagai and Oba) uses a static permittivity of 12.5 to 13.1 by axis. Of three sites it is on the one that is lowest at a charge of +1, by 0.36 and 0.72 eV in PBEsol. Its other charges were started only there, and on another site its levels may differ. Of the five sites that Se has, only three were calculated.", "Only the nearest neighbours are listed, so longer bonds may be left out.", "The remaining notes are on the crystal's structure and ground state.", "Tb is calculated as trivalent, with its 4f electrons held in the core, so their moment and levels are left out. Its PAW file is pslibrary's, regenerated with an added f projector that was set by agreement with VASP.", "The gap in r²SCAN+rVV10 is usually too narrow, but the 4f levels that are left out, above all Pr's and Tb's, can really lie inside a wide gap, and make the real one narrower still."], "caution": "Some of these results are doubtful; see the notes after them.", "structure": {"cell": {"a": 4.088, "b": 18.367, "c": 12.823}, "sites": [["Sr", "4a", 0, 0.1168, 0], ["Sr", "4a", 0, 0.1248, 0.3561], ["Tb", "4a", 0, 0.2064, 0.655], ["Al", "4a", 0, 0.4425, 0.2549], ["Se", "4a", 0, 0.0423, 0.6505], ["Se", "4a", 0, 0.2941, 0.0053], ["Se", "4a", 0, 0.3166, 0.3137], ["Se", "4a", 0, 0.356, 0.6761], ["Se", "4a", 0, 0.4975, 0.9148]], "relaxed_in": "r²SCAN+rVV10", "starting_structure": "a calculated one from the Alexandria database"}, "values": {"host_band_gap_eV": 2.46, "stable_charges": [1, 0], "transition_levels": [{"charges": "+1/0", "above_valence_band_eV": 2.42, "below_conduction_band_eV": 0.04, "kind": "shallow donor"}]}, "ground_state": {"method": "r²SCAN+rVV10", "program": "our DFT code", "energy_above_hull_meV_per_atom": 8, "magnetic_order_without_4f_moments": "none"}, "notes_on_the_results": {"notes": ["VASP then ran HSE06 on four of the defect's structures and on the perfect cell, with the atoms held. Those are the states that were stable in r²SCAN or might become so, and the hybrid hasn't tested any other charge. The valence-band top is the perfect cell's highest level, moved by r²SCAN's step from its k-point to the true top, and the gap of 2.5 eV is HSE06's by our DFT code. The 4f electrons of Tb are held in the core, so any band edge, level or trapping that they would bring is left out.", "As the Fermi level rises through the gap, the defect's charge goes from +1 to 0. (+1/0) is shallow: no deeper state of its electron was found, and a hydrogen-like model with a calculated band mass of 0.44 free-electron masses binds it by roughly 0.037 eV. No negative state was found to be stable in the gap (though the crossing (+1/−1) lies only 0.12 eV inside the conduction band).", "Counting from the valence-band top, the study from r²SCAN+rVV10's energies, in the same gap, has (+1/0) shallow, about 0.037 eV from the conduction-band bottom by a hydrogen-like model.", "At a charge of +1, it has 1 Al at 1.75 Å and 2 Sr at 2.76 to 2.81 Å, where Se had 1 Al at 2.33 Å and 4 Sr at 3.13 to 3.19 Å (of which 2 Sr are now 3.90 to 3.93 Å away), and lies 0.9 Å off the site.", "These further numbers aren't settled. Another state at a charge of 0 isn't counted, since some of the charge is in a band. If it is counted, then by HSE06's own states, at +1, 0 and −1, (+1/0) lies 0.01 eV inside the conduction band. The energy of so spread an electron depends on the cell. At its one k-point, the perfect crystal's lowest empty level lies 0.27 eV above the conduction-band bottom, and the electron gains up to 0.09 eV by exchange with itself.", "A shallow level's depth isn't the hybrid's own, since the model takes its mass and permittivity from the study in r²SCAN. HSE06 often makes so wide a gap too narrow, by a few tenths of an eV or, in the widest, by over 2 eV, so levels may lie further from one edge or both than is given, and one just inside the true gap may be missed."], "on_the_method": {"known_error": "Twenty donors' levels were 0.13 eV from measured ones on average, but the eight deeper than 0.1 eV were 0.3 off and the worst 1.2."}}, "run_times": {"this_property": ["Our DFT code, r²SCAN single point, 2 runs (18 atoms): 32 s (20 k-points) and 84 s (80 k-points) on 4 vCPUs (Intel Xeon).", "Our DFT code, r²SCAN single point with band energies (18 atoms, 20 k-points, bands at 48 k-points): 29 s on 16 vCPUs (Intel Xeon).", "Our DFT code, r²SCAN single point with band energies, 2 runs (18 atoms): 26 s (20 k-points, bands at 9 k-points) and 61 s (81 k-points, bands at 4 k-points) on 4 vCPUs (Intel Xeon).", "Our DFT code, HSE06 single point (18 atoms, 20 k-points): 3.3 min on 16 vCPUs (Intel Xeon).", "Our DFT code, r²SCAN DFPT Γ-point phonons, permittivity and Born charges with their ground state (18 atoms, 40 k-points, 384-point k-mesh for the field's response in a reduced basis): 40 min on 16 vCPUs (Intel Xeon).", "pydefect, finite-size charge corrections, 13 runs: 2 to 3 s each on 4 vCPUs, summing to 33 s.", "Its runs, timed or not, include those on the perfect crystal, and the semilocal search for the defect's structures."]}}